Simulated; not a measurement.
{"formula": "MgTeF6", "space_group": "R-3", "property": "elastic stiffness", "method": {"name": "r²SCAN, from the stresses under strains of about 1% with the atoms relaxed, at 0 K", "program": "dft", "known_error": "In our tests of r²SCAN on semiconductors and insulators without moments, the bulk modulus was typically 6% from the measured one (167 crystals), and the shear modulus 4%, mostly too high (57)."}, "notes": ["The constants are the independent ones, in Voigt's notation, with x along a and y in the plane of a and b.", "The first three moduli are a polycrystal's, as Hill's means of Reuss's and Voigt's bounds, and they give the sound speeds and the Debye temperature. The hydrostatic bulk modulus is a single crystal's, in the limit of zero pressure. The minimum conductivity is Cahill's estimate of what vibrations alone would carry in the same solid fully disordered, at high temperature, and isn't the crystal's.", "An elastically stable crystal can still have unstable vibrations.", "The values leave out spin–orbit coupling.", "The remaining notes are on the crystal's structure and ground state.", "The gap of a halide in r²SCAN is typically 25 to 35% too narrow, by our tests.", "With spin–orbit coupling a gap in r²SCAN is usually too narrow, so it needn't be nearer the real one than the gap without."], "caution": "Some of these results are doubtful; see the notes after them.", "structure": {"cell": {"a": 5.287, "c": 14.192}, "sites": [["Mg", "3a", 0, 0, 0], ["Te", "3b", 0, 0, 0.5], ["F", "18f", 0.0094, 0.3838, 0.7482]], "relaxed_in": "r²SCAN", "starting_structure": "a calculated one, made by putting other elements into a structure from the Materials Project or the Crystallography Open Database and relaxing it with the learned potential PET-OMat"}, "values": {"bulk_modulus_GPa": 17.5, "shear_modulus_GPa": 22.8, "young_modulus_GPa": 47.7, "poisson_ratio": 0.04, "elastically_stable": true, "elastic_constants_GPa": {"C11": 40.4, "C12": -12.8, "C13": 18.1, "C33": 66.0, "C44": 38.8, "C14": -18.2, "C15": -4.3}, "density_g_per_cm3": 3.86, "hydrostatic_bulk_modulus_GPa": 13.4, "bulk_modulus_bounds_GPa": [13.4, 21.5], "shear_modulus_bounds_GPa": [16.6, 29.1], "universal_anisotropy_index": 4.4, "bulk_over_shear_modulus": 0.77, "young_moduli_along_x_y_z_GPa": [23.5, 23.5, 42.3], "linear_compressibilities_along_x_y_z_per_TPa": [41.1, 41.1, -7.37], "longitudinal_sound_speed_km_per_s": 3.52, "transverse_sound_speed_km_per_s": 2.43, "mean_sound_speed_km_per_s": 2.65, "debye_temperature_K": 325, "minimum_lattice_thermal_conductivity_W_per_m_K": 0.79}, "ground_state": {"method": "r²SCAN", "program": "dft", "energy_above_hull_meV_per_atom": 101, "magnetic_order": "none"}, "notes_on_the_results": {"notes": ["The crystal is so anisotropic that its polycrystal's moduli are only a rough guide."]}, "run_times": {"this_property": ["r²SCAN relaxation in a fixed cell for the elastic constants, 4 runs (8 atoms, 196 k-points): from 8 s (4 steps) to 9 s (5 steps) on 16 vCPUs (Intel Xeon), summing to 33 s.", "r²SCAN relaxation in a fixed cell for the elastic constants (8 atoms, 196 k-points, 1 step): 7 s on 4 vCPUs (Intel Xeon).", "Together these used 9.3 vCPU-minutes."]}}